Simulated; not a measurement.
{"formula": "Ca3Au3Al8", "space_group": "C2/m", "property": "relaxed structure and formation energy", "method": {"name": "r²SCAN", "program": "our DFT code", "known_error": "On alloys and other crystals with few anions or none in our tests, it missed measured formation enthalpies by 0.05 eV per atom and volumes by 1.5% on average. Its competing phases and elements may have used any of our builds. Put on one zero, their energies agreed within 0.13 meV per atom in nine of ten, but about one magnetic run in fifty ended in another state."}, "notes": ["A learned potential took the relaxation's first steps, and DFT finished it. No distortion of lower symmetry was looked for, except any that an order of spins or orbitals brings, so the crystal may be unstable against one.", "The values with spin–orbit coupling rest on a further run, with no atom moved. All the others leave it out. In our tests on six compounds, our DFT code and VASP differed by 0.01 eV per atom on average in the coupling's effect on the formation energy.", "The hull is built from a list of measured and predicted phases of these elements, in the same method. Most of those were relaxed by a learned potential and then loosely by DFT, which in a few left the potential's cell as it was.", "In our tests the cohesive energies of 22 transition metals missed by 0.4 eV per atom on average, and a compound carries its elements' errors in proportion.", "The states at the Fermi level are averaged over about 0.1 eV.", "A label such as Ca1 counts that element's sites, in the structure's order.", "The formation energy is relative to fcc Ca, fcc Au and fcc Al.", "Our list of phases has no other structure of this formula, so none was compared."], "structure": {"cell": {"a": 15.953, "b": 4.423, "c": 9.558, "beta": 126.26}, "sites": [["Ca", "2a", 0, 0, 0], ["Ca", "4i", 0.2891, 0, 0.2899], ["Au", "2c", 0, 0, 0.5], ["Au", "4i", 0.3503, 0, 0.9927], ["Al", "4i", 0.1396, 0, 0.4253], ["Al", "4i", 0.1472, 0, 0.8656], ["Al", "4i", 0.3433, 0, 0.7119], ["Al", "4i", 0.5005, 0, 0.677]], "relaxed_in": "r²SCAN", "before_relaxation": {"source": "a calculated one from the Alexandria database", "space_group": "C2/m", "cell": {"a": 16.001, "b": 4.45, "c": 9.679, "beta": 126.55}, "sites": [["Ca", "2a", 0, 0, 0], ["Ca", "4i", 0.2895, 0, 0.2898], ["Au", "2c", 0, 0, 0.5], ["Au", "4i", 0.3503, 0, 0.9916], ["Al", "4i", 0.1404, 0, 0.4259], ["Al", "4i", 0.1461, 0, 0.8639], ["Al", "4i", 0.3436, 0, 0.7125], ["Al", "4i", 0.4998, 0, 0.6763]]}}, "values": {"formation_energy_eV_per_atom": -0.515, "energy_above_hull_meV_per_atom": 49, "cohesive_energy_eV_per_atom": 3.75, "band_gap_eV": 0.0, "states_at_fermi_level_per_eV_per_atom": 0.27, "unenhanced_sommerfeld_coefficient_mJ_per_K2_per_mol_of_atoms": 0.65, "density_g_per_cm3": 5.66, "volume_Å3_per_atom": 19.42, "magnetic_order": "none", "formation_energy_with_spin_orbit_eV_per_atom": -0.534, "band_gap_with_spin_orbit_eV": 0.0, "states_at_fermi_level_with_spin_orbit_per_eV_per_atom": 0.28, "dimensions_of_bonding": 3, "is_polar": false, "nearest_neighbours_Å": {"Au–Al": 2.58, "Al–Al": 2.67, "Ca–Al": 3.05, "Ca–Au": 3.17}, "neighbours": {"Ca1": "4 Au at 3.23 Å, 8 Al (4 at 3.25 and 4 at 3.28 Å) and 2 Ca at 3.72 Å", "Ca2": "11 Al at 3.05 to 3.59 Å, 5 Au (2 at 3.17, 2 at 3.50 and 1 at 3.51 Å) and 1 Ca at 3.72 Å", "Au1": "8 Al (2 at 2.71, 4 at 2.78 and 2 at 2.83 Å) and 4 Ca at 3.50 Å", "Au2": "5 Al at 2.58 to 2.71 Å and 5 Ca (2 at 3.17, 2 at 3.23 and 1 at 3.51 Å)", "Al1": "5 Al (2 at 2.67, 1 at 2.74 and 2 at 2.87 Å), 1 Au at 2.71 Å and 4 Ca (2 at 3.15, 1 at 3.28 and 1 at 3.32 Å)", "Al2": "4 Au (2 at 2.58, 1 at 2.71 and 1 at 2.83 Å), 2 Al at 2.94 Å and 4 Ca (2 at 3.15, 1 at 3.27 and 1 at 3.28 Å)", "Al3": "1 Au at 2.62 Å, 4 Al (2 at 2.67, 1 at 2.72 and 1 at 2.74 Å) and 4 Ca (2 at 3.05 and 2 at 3.25 Å)", "Al4": "3 Au (1 at 2.60 and 2 at 2.78 Å), 5 Al (1 at 2.72, 2 at 2.87 and 2 at 2.94 Å) and 2 Ca at 3.18 and 3.21 Å"}, "shortest_distances_of_other_pairs_Å": {"Au–Au": 3.96}, "lowest_mixture_of_other_formulas": [{"formula": "CaAuAl3", "space_group": "I4mm", "share_of_atoms": 0.714, "formation_energy_eV_per_atom": -0.54, "structure_is_from": "the Materials Project"}, {"formula": "CaAuAl2", "space_group": "Cmcm", "share_of_atoms": 0.286, "formation_energy_eV_per_atom": -0.62, "structure_is_by_analogy": true}], "energy_above_that_mixture_meV_per_atom": 49}, "notes_on_the_results": {"notes": ["No moments survive from a start with parallel spins."]}, "run_times": {"relaxation_and_ground_state": ["The learned potential PET-MAD, first guess at the structure, which DFT may not use (14 atoms): 14 s on 4 vCPUs (AMD EPYC).", "Our DFT code, r²SCAN single point, 2 runs (14 atoms): 13 s (135 k-points, light settings) and 17 s (40 k-points, spin-polarised) on 4 vCPUs (AMD EPYC).", "Our DFT code, r²SCAN single point, 2 runs (14 atoms): 11 s (135 k-points, spin-polarised, light settings) and 12 s (360 k-points) on 16 vCPUs (AMD EPYC).", "Our DFT code, r²SCAN relaxation, 2 runs (14 atoms): 12 s (135 k-points, 6 steps) and 29 s (360 k-points, 4 steps) on 16 vCPUs.", "Our DFT code, r²SCAN single point with band energies (14 atoms, 160 k-points, bands at 241 k-points): 12 s on 16 vCPUs (AMD EPYC).", "Our DFT code, r²SCAN single point with density of states (14 atoms, 81 k-points, 648-point k-mesh for the density of states): 10 s on 16 vCPUs (AMD EPYC).", "Our DFT code, r²SCAN+SOC single point with density of states (14 atoms, 81 k-points, 648-point k-mesh for the density of states): 43 s on 16 vCPUs (AMD EPYC).", "Together these used 37 vCPU-minutes."]}}